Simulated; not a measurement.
{"formula": "LaSi", "space_group": "Cmcm", "property": "phonon-limited electrical resistivity", "method": {"name": "An attempt at harmonic phonons and their coupling to each spin's electrons by linear response in PBEsol, without spin–orbit coupling", "program": "dft", "known_error": "It leaves out magnons and disorder of the spins, and in our tests it gave 0.24 to 0.79 times the measured resistivities of seven magnets that are ordered at 300 K, and Fe's current a polarisation of 21%, against 77% measured in a film (arXiv:2412.20531)."}, "notes": ["It's in PBEsol since we don't run r²SCAN's linear response on magnets."], "caution": "The crystal's structure or ground state is in some doubt; see the notes after the results.", "structure": {"cell": {"a": 4.609, "b": 13.468, "c": 6.65}, "sites": [["La", "4c", 0, 0.0517, 0.25], ["La", "4c", 0, 0.7754, 0.25], ["Si", "8f", 0, 0.4089, 0.0639]], "relaxed_in": "r²SCAN", "starting_structure": "a calculated one from the Materials Project"}, "values": {"resistivity_300K_microohm_cm": null}, "ground_state": {"method": "r²SCAN", "program": "dft", "energy_above_hull_meV_per_atom": 0, "magnetic_order": "ferromagnetic", "kind_of_order_is_decided_in_this_method": false}, "notes_on_the_results": {"notes": ["No value is given. PBEsol loses its moments, so the response would be of another state than the ground state's. Either state may be the real one.", "The remaining notes are on the crystal's structure and ground state.", "The magnetic order is undecided, since a rougher run with opposed spins, which are slight within the atomic spheres, ended near or below parallel spins and wasn't followed up. DFT often gives a metal weak moments that the real one lacks, so this one's may not be real."]}, "run_times": {"this_property": ["PBEsol single point, 3 runs (8 atoms): from 11 s (48 k-points, spin-polarised) to 35 s (480 k-points, spin-polarised) on 4 vCPUs (AMD EPYC), summing to 62 s.", "PBEsol relaxation (8 atoms, 192 k-points, 6 steps): 18 s on 4 vCPUs (AMD EPYC).", "Together these used 5.3 vCPU-minutes."]}}